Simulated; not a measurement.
{"formula": "Ca2YGaTe5", "space_group": "Cmc2_1", "property": "refractive index and optical absorption", "method": {"name": "r²SCAN+rVV10 by independent particles, moved to HSE06's gap, without excitons, local fields, phonons or spin–orbit coupling", "program": "dft", "known_error": "In our tests on 54 crystals with direct gaps over 1.2 eV, it missed the refractive index measured below the gap by 3% on average, while Abbe numbers were about a quarter too high, and absorption near the edge was often only half the measured."}, "notes": ["If p, d or f levels of Te form a band edge, spin–orbit coupling mixes them, which can shrink the spread between polarisations.", "The onsets share the error of HSE06's gap. In our tests on 150 semiconductors to which it gave 1 to 4 eV, HSE06 missed the measured gap by 0.3 eV on average, and was up to about 1 eV too narrow in ionic ones.", "The remaining notes are on the crystal's structure and ground state.", "Without spin–orbit coupling, a narrow gap in r²SCAN+rVV10 of a compound of Sb, Te, Hg or Tl can be too wide as well as too narrow.", "With spin–orbit coupling a gap in r²SCAN+rVV10 is usually too narrow, so it needn't be nearer the real one than the gap without."], "caution": "Some of these results are doubtful; see the notes after them.", "structure": {"cell": {"a": 4.25, "b": 19.561, "c": 13.412}, "sites": [["Ca", "4a", 0, 0.1188, 0], ["Ca", "4a", 0, 0.1238, 0.3533], ["Y", "4a", 0, 0.2031, 0.6539], ["Ga", "4a", 0, 0.4416, 0.2454], ["Te", "4a", 0, 0.0417, 0.6297], ["Te", "4a", 0, 0.2933, 0.9949], ["Te", "4a", 0, 0.3151, 0.32], ["Te", "4a", 0, 0.3569, 0.6736], ["Te", "4a", 0, 0.4964, 0.9129]], "relaxed_in": "r²SCAN+rVV10", "starting_structure": "a calculated one from the Alexandria database"}, "values": {"refractive_index_at_long_wavelengths": 2.91, "electronic_permittivity": 8.44, "refractive_index_at_589_nm": 3.25, "refractive_index_at_589_nm_by_polarisation": {"along a": 3.34, "along b": 3.13, "along c": 3.29}, "birefringence_at_long_wavelengths": 0.188, "birefringence_at_589_nm": 0.218, "abbe_number": null, "onset_of_direct_absorption_at_1_per_μm_eV": 1.44, "onset_above_band_gap_eV": 0.05, "onset_of_direct_absorption_at_10_per_μm_eV": 2.59, "direct_absorption_at_589_nm_per_μm": 4.3, "efficiency_of_an_ideal_solar_cell_0.5_μm_thick_by_direct_absorption_percent": 30.4}, "ground_state": {"method": "r²SCAN+rVV10", "program": "dft", "energy_above_hull_meV_per_atom": 52, "magnetic_order": "none"}, "notes_on_the_results": {"notes": ["Every transition is moved up by 0.35 eV, which makes the least direct gap 1.39 eV, as in HSE06. That is also its band gap.", "The transition across r²SCAN+rVV10's least direct gap, at Γ, is allowed: its Kane energy 2|p|²/m is 1.73 eV, as a mean over polarisations (0.00 along a, 0.78 along b and 4.4 along c). That is summed over the 2 transitions within about 0.03 eV of the lowest.", "Some polarisation reaches 1 per μm at 1.41 eV, and at 1.76 eV all of them do, a spread of 0.35 eV. By axis, it is first reached at 1.47 eV along a, 1.76 eV along b and 1.41 eV along c.", "Up to 8 eV, the mean ε₂, smoothed by 0.1 eV, has a peak of 12 at 5.0 eV.", "Light of 589 nm lies above the direct gap, so the index there is the real part of a complex one, which we haven't tested and which can change fast with the wavelength. The mean index rises by 0.3415 from 656 to 486 nm, for an Abbe number of 6.6, which doesn't count, since the crystal absorbs at or near those wavelengths.", "Sunlight (AM1.5G) offers 33.2 mA/cm² above the band gap of 1.39 eV, of which a film 500 nm thick on a mirror, with no reflection at its front, absorbs 30.3. With only the radiative loss of a perfect absorber with that gap, a film's efficiency would be 30.4%.", "Spin–orbit coupling, which is left out, narrows the least direct gap by 0.26 eV, and may move the onsets by as much. The absorption at 589 nm could then be much stronger."]}, "run_times": {"this_property": ["HSE06 single point with band energies (18 atoms, 24 k-points, bands at 3 k-points): 35 s on 32 vCPUs (AMD EPYC).", "r²SCAN+rVV10 single point with independent-particle optics (18 atoms, 40 k-points, 20-point k-mesh for the optics, 251 bands, k·p interpolation between the k-points): 4.3 min on 4 vCPUs (Intel Xeon).", "r²SCAN+rVV10 single point with independent-particle optics (18 atoms, 40 k-points, 1 k-point for the optics, 59 empty bands): 2.1 min on 4 vCPUs (Intel Xeon).", "Together these used 44 vCPU-minutes."]}}